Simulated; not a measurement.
{"formula": "Ca6Si2Bi", "space_group": "Immm", "property": "Bader charges", "method": {"name": "r²SCAN, with Bader's analysis of the density", "program": "our DFT code", "known_error": "In our tests on over 100 crystals, our DFT code's and VASP's mean charges of an element differed by 0.01 e in the median, and by about 0.3 e at most, in perchlorates, where our DFT code's match a calculation with all the electrons."}, "notes": ["Sites are numbered by element in the order of the structure's list, and are given only where an element's atoms differ by 0.05 e or more.", "A Bader charge is not an oxidation state: in a salt it's usually smaller, and in an alloy it also counts how the atoms share the space.", "Our own script averages the atoms' charges, and gives any maximum of the density on a bond between two like atoms of a non-metal or metalloid to those atoms.", "Electrons between the atoms, as in an electride, count as an atom's unless the density has a maximum there.", "The values leave out spin–orbit coupling."], "structure": {"cell": {"a": 9.709, "b": 10.281, "c": 10.791}, "sites": [["Ca", "8l", 0, 0.2806, 0.2323], ["Ca", "8m", 0.2017, 0, 0.1796], ["Ca", "8n", 0.2757, 0.3113, 0], ["Si", "4g", 0, 0.1202, 0], ["Si", "4i", 0, 0, 0.3899], ["Bi", "2b", 0, 0.5, 0.5], ["Bi", "2d", 0.5, 0, 0.5]], "relaxed_in": "r²SCAN", "starting_structure": "a calculated one from the Alexandria database"}, "values": {"mean_charges_e": {"Ca": 1.23, "Si": -1.98, "Bi": -2.18}, "charges_of_unlike_sites_e": {"Ca1": 1.17, "Ca2": 1.25, "Ca3": 1.27, "Bi1": -2.26, "Bi2": -2.1}, "mean_basin_volumes_Å3": {"Ca": 18.0, "Si": 39.5, "Bi": 62.4}, "electrons_outside_the_atoms_per_formula_unit": 1.24}, "ground_state": {"method": "r²SCAN", "program": "our DFT code", "energy_above_hull_meV_per_atom": 78, "magnetic_order": "none"}, "notes_on_the_results": {"notes": ["The density has maxima away from the nuclei, whose 1.24 electrons per formula unit belong to no atom.", "The basins leave out 8% of the cell, where the density is under 0.001 electrons per bohr³ or belongs to no atom."]}, "run_times": {"this_property": ["Our DFT code, r²SCAN single point with Bader charges (18 atoms, 192 k-points): 32 s on 16 vCPUs (Intel Xeon)."]}}